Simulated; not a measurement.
{"formula": "LiCa2NpO6", "space_group": "R3", "property": "relaxed structure and formation energy", "method": {"name": "r²SCAN", "program": "dft", "known_error": "On compounds of Pa to Cm in our tests, with or without rVV10, it missed over 50 measured formation enthalpies by 0.07 to 0.08 eV per atom and 147 volumes by 2.2% on average."}, "notes": ["A learned potential took the relaxation's first steps, and DFT finished it. No distortion of lower symmetry was looked for, except any that an order of spins or orbitals brings, so the crystal may be unstable against one.", "The values with spin–orbit coupling rest on a further run, with no atom moved. All the others leave it out. With Pa to Cm we haven't tested the coupling's effect on the formation energy against measurement, and it can differ much between functionals and between programs.", "The hull is built from a list of measured and predicted phases of these elements, in the same method. Most of those were relaxed by a learned potential and then loosely by DFT, which in a few left the potential's cell as it was.", "In our tests the cohesive energies of Th to Cm missed by up to 1 eV per atom.", "A label such as Ca1 counts that element's sites, in the structure's order.", "The formation energy is relative to bcc Li, fcc Ca, α-Np and O₂ molecules.", "Our list of phases has no other structure of this formula, so none was compared.", "Neptunium has no stable isotope, so this crystal is radioactive.", "Where empty 5f levels set the gap, that in r²SCAN can be far narrower than a hybrid functional's, and we haven't tested it against measurement.", "With spin–orbit coupling a gap in r²SCAN is usually too narrow, so it needn't be nearer the real one than the gap without."], "values": {"formation_energy_eV_per_atom": -2.903, "energy_above_hull_meV_per_atom": 81, "cohesive_energy_eV_per_atom": 5.62, "band_gap_eV": 1.36, "gap_is_direct": true, "least_direct_gap_eV": 1.36, "density_g_per_cm3": 5.31, "volume_Å3_per_atom": 13.13, "magnetic_order": "none", "formation_energy_with_spin_orbit_eV_per_atom": -2.946, "band_gap_with_spin_orbit_eV": 1.08, "least_direct_gap_with_spin_orbit_eV": 1.1, "dimensions_of_bonding": 3, "is_polar": true, "nearest_neighbours_Å": {"Np–O": 2.01, "Li–O": 2.13, "Ca–O": 2.32}, "neighbours": {"Li": "6 O (3 at 2.13 and 3 at 2.27 Å) [LiO₆ octahedron, angles 84 to 100°]", "Ca1": "6 O (3 at 2.32 and 3 at 2.45 Å)", "Ca2": "6 O (3 at 2.32 and 3 at 2.53 Å)", "Np": "6 O at 2.01 Å [NpO₆ octahedron, angles 87 to 95°]", "O1": "1 Np at 2.01 Å, 1 Li at 2.13 Å and 2 Ca at 2.32 and 2.53 Å", "O2": "1 Np at 2.01 Å, 1 Li at 2.27 Å and 2 Ca at 2.32 and 2.45 Å"}, "shortest_distances_of_other_pairs_Å": {"Li–Ca": 3.17, "Ca–Np": 3.17, "Ca–Ca": 3.95, "Li–Np": 3.95}, "lowest_mixture_of_other_formulas": [{"formula": "Ca3NpO6", "space_group": "R-3", "share_of_atoms": 0.5, "formation_energy_eV_per_atom": -3.33, "structure_is_by_analogy": true}, {"formula": "Li4NpO5", "space_group": "I4/m", "share_of_atoms": 0.25, "formation_energy_eV_per_atom": -2.626, "structure_is_from": "the Materials Project"}, {"formula": "Ca2NpO5", "space_group": "P2_1/c", "share_of_atoms": 0.2, "formation_energy_eV_per_atom": -3.302, "structure_is_by_analogy": true}, {"formula": "O2", "space_group": "C2/m", "share_of_atoms": 0.05, "formation_energy_eV_per_atom": -0.028, "structure_is_from": "the Materials Project"}], "energy_above_that_mixture_meV_per_atom": 81}, "structure": {"cell": {"a": 5.679, "c": 14.103}, "sites": [["Li", "3a", 0, 0, 0], ["Ca", "3a", 0, 0, 0.2245], ["Ca", "3a", 0, 0, 0.7351], ["Np", "3a", 0, 0, 0.5102], ["O", "9b", 0.0304, 0.6194, 0.2628], ["O", "9b", 0.0688, 0.337, 0.1029]], "relaxed_in": "r²SCAN", "before_relaxation": {"source": "a calculated one from the Alexandria database", "space_group": "R3", "cell": {"a": 5.729, "c": 14.505}, "sites": [["Li", "3a", 0, 0, 0], ["Ca", "3a", 0, 0, 0.2238], ["Ca", "3a", 0, 0, 0.7344], ["Np", "3a", 0, 0, 0.5146], ["O", "9b", 0.0342, 0.6257, 0.2665], ["O", "9b", 0.0653, 0.3392, 0.1087]]}}, "notes_on_the_results": {"notes": ["Through its 6 O, Li shares a face with 1 Ca, edges with 3 Ca, and corners with 3 Ca and 6 Np. Through its 6 O, Ca1 shares a face with 1 Li, edges with 3 Np, and corners with 3 Li and 6 Ca (Ca–O–Ca 112 to 116°). Through its 6 O, Ca2 shares a face with 1 Np, edges with 3 Li, and corners with 6 Ca (Ca–O–Ca 112 to 116°) and 3 Np. Through its 6 O, Np shares a face with 1 Ca, edges with 3 Ca, and corners with 6 Li and 3 Ca.", "No moments survive from a start with parallel spins.", "The band gap is direct, at the zone-boundary point k = (0.5, 0, 0.5). Here k is in the reciprocal axes of the conventional cell."]}, "run_times": {"relaxation_and_ground_state": ["The learned potential PET-OMat, first guess at the structure, which DFT may not use (10 atoms): 8 s on 4 vCPUs (Intel Xeon).", "r²SCAN single point, 3 runs (10 atoms): from 6 s (4×4×4 k-mesh) to 31 s (4×4×4 k-mesh, spin-polarised) on 4 vCPUs, summing to 48 s.", "r²SCAN single point (10 atoms, 4×4×4 k-mesh, spin-polarised): 21 s on 16 vCPUs (Intel Xeon).", "r²SCAN relaxation (10 atoms, 4×4×4 k-mesh, 9 steps): 25 s on 4 vCPUs (AMD EPYC).", "r²SCAN single point with band energies, 2 runs (10 atoms, 4×4×4 k-mesh): 13 s (bands at 90 k-points) and 22 s (bands at 48 k-points) on 4 vCPUs.", "r²SCAN+SOC single point with band energies, 2 runs (10 atoms, 4×4×4 k-mesh): 9 s (bands at 10 k-points) and 53 s (with a search for the band edges over many further k-points) on 16 vCPUs (Intel Xeon).", "Together these used 30 vCPU-minutes."]}}